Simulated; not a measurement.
{"step": "cyclo[CH(SiI3)CHCHCHCH]* → cyclo[CH(SiI2)CHCHCHCH]* + I*", "face": "NiSi(111)", "about": "Part of a network of reactions for the thermal atomic layer deposition of NiSi on itself. The slab was cut from the crystal at rev-vdW-DF2's lattice (a = 5.156, b = 3.364, c = 5.600 Å), and is 8.2 Å thick, with its lowest 57% of atoms held and Ni and Si outermost. In rev-vdW-DF2 it had the lowest surface energy, by only 1 to 3%, of 39 endings of 9 low-index faces that aren't polar, each in its smallest cell, at chemical potentials midway between those of the film's equilibria with its two neighbouring solids. In rev-vdW-DF2's tests of this slab with Cl, CO and an adatom, a finer k-mesh than the energies' moved an energy of adsorption by up to 0.01 eV (0.8%), a wider cell (where the site was the same) by 0.009 eV (0.7%), and more held layers by 0.03 eV (2.3%), where the percentages are of those energies' mean size.", "method": "Plane-wave PAW DFT in our DFT code. rev-vdW-DF2 made the structures and vibrations, from starts that learned potentials proposed, and r²SCAN+rVV10, optB88-vdW and RPBE are single points on those structures. optB88-vdW is close kin to rev-vdW-DF2, so their agreement shows little, and RPBE has no dispersion, so it binds large fragments too weakly. A star marks what is adsorbed. Each fragment is alone in its cell on a clean face, where a film that grows is crowded and rough. Energies are electronic, with no zero-point energy unless they say so. The slab is Ni42Si48, with its lowest 51 atoms held, in a cell of 1.16 nm² by 27.5 Å, with a dipole correction. Its k-mesh is 2×2 shifted for structures and 3×3 shifted for energies, which are extrapolated from a Gaussian smearing of 0.2 eV. Each energy had a search for lower electronic states. rev-vdW-DF2's also tested for a magnet, and the other methods have spin only where it found one. Wavenumbers are with the slab held still, so by the reduced mass the stretch of a bond to one of its atoms is too low, by up to about half where that atom is much the lighter. Reactants and products are each at their lowest found, and apart, from runs that aren't among those timed here. For a metal complex that any cycle doses, a whole silane, H2, O2, O3 and N2O, that is only among the forms in which it lands from the gas. Free molecules and solids were relaxed in rev-vdW-DF2 too, in cells and meshes of their own, and each method has one cutoff for them and the slab. Atoms count as bonded within 1.22 times the sum of their covalent radii plus 0.1 Å, and hollows of different stacking aren't told apart.", "search": "The learned potential PET-MAD began 18 scans and 40 guesses with the bonds half made, and refined the lowest, which it also tried at 24 other places. Another learned potential climbed from 32 copies of the lowest tops. DFT tried 3 of the lowest paths, and a lower one may exist. Moves between sites and conformers are taken to be faster than the step. One calculator jumped between all these structures, which is the likely cause of any warning on its trajectory's energy.", "known_errors": ["Against 15 barriers of small molecules on Ru, Rh, Ir and NiAl, derived from measurements (three are those of functionals that match molecular beams, one of them RPBE), the mean absolute error was 0.41 eV (46% of the mean size) in rev-vdW-DF2, 0.50 (55%) in r²SCAN+rVV10, 0.35 (39%) in optB88-vdW and 0.16 (18%) in RPBE. On average rev-vdW-DF2 put the 7 from the gas 0.56 eV (77%) too low, the 5 splittings on the surface 0.29 eV (31%) too low and the 3 recombinations 0.28 eV (22%) too high. In rev-vdW-DF2, 29 differences between them of over 0.2 eV (0.87 on average) were 58% off, and 86% had the right sign. So rev-vdW-DF2 missed our pass mark (0.2 eV and 25%, with differences under 50% off and 85% right in sign). RPBE met it. Trends between faces are barely tested. No measured case had a halogen, a precursor or a large ligand, or was on Mo or a silicide.", "A random 162 steps were searched again on PET-MAD alone, about three times as hard and from another seed. In rev-vdW-DF2 its top was over 0.1 eV lower (about 14% of a typical barrier) in 24, and that much higher in 11. Only 10 of the lower ones were converged saddles that lead to the products, and those were at most 0.5 eV lower.", "As a test of the program alone, VASP made r²SCAN+rVV10 single points on the same structures for 1099 steps of smaller fragments without spin. Its barriers differed from our DFT code's by a mean 0.004 eV (0.6% of their mean size), and by at most 0.03."], "outcome": "The top is a saddle that was converged on DFT's forces, with a negative curvature along its mode. DFT relaxations from its two sides gave the structures before and after it. Those could stop at 0.05 eV/Å, so either may be a shelf and no true minimum.", "top_above_the_reactants_eV": {"rev-vdW-DF2": 0.34, "r²SCAN+rVV10": 0.42, "optB88-vdW": 0.38, "RPBE": 0.47, "range": "0.13 eV, 32% of their mean size (0.08 eV without RPBE)"}, "top_above_the_free_molecule_eV": {"rev-vdW-DF2": -1.79, "r²SCAN+rVV10": -1.99, "optB88-vdW": -1.76, "RPBE": -0.05, "range": "1.94 eV, 139% of their mean size (0.23 eV without RPBE)", "signs": "agree"}, "reaction_energy_eV": {"rev-vdW-DF2": -1.58, "r²SCAN+rVV10": -1.67, "optB88-vdW": -1.5, "RPBE": -1.07, "range": "0.60 eV, 41% of their mean size (0.17 eV without RPBE)", "signs": "agree"}, "rates": {"about": "By transition-state theory, at kT/h over the highest in free energy of the top and the two sides, with no tunnelling, diffusion or count of equivalent paths. Where two fragments meet, a constant is per site, and is to be multiplied by both coverages. The adsorbate's atoms vibrate harmonically on a rigid slab, with imaginary modes and those under 50 cm⁻¹ raised to that, which understates the entropy of what is loosely bound.", "°C": [200, 300, 400], "forward": {"rev-vdW-DF2_zero_point_change_to_the_top_eV": -0.03, "rev-vdW-DF2_prefactor_over_the_top_at_300_°C_per_s": "2.4e+12", "log10_rate_constant_per_s": {"rev-vdW-DF2": [9.1, 9.7, 10.1], "r²SCAN+rVV10": [8.2, 9.0, 9.5], "optB88-vdW": [8.7, 9.4, 9.8], "RPBE": [7.7, 8.5, 9.1], "range": [1.4, 1.2, 1.0], "range_without_RPBE": [0.9, 0.7, 0.6]}}, "backward": {"rev-vdW-DF2_zero_point_change_to_the_top_eV": -0.03, "rev-vdW-DF2_prefactor_over_the_top_at_300_°C_per_s": "8.0e+12", "log10_rate_constant_per_s": {"rev-vdW-DF2": [-7.3, -3.7, -1.2], "r²SCAN+rVV10": [-9.2, -5.3, -2.5], "optB88-vdW": [-6.9, -3.4, -0.9], "RPBE": [-3.2, -0.4, 1.6], "range": [6.0, 4.9, 4.1], "range_without_RPBE": [2.3, 1.9, 1.6]}}, "from_the_gas": {"about": "Of an ideal gas that is trapped at every collision, and then either leaves or takes this step, on 15 sites a nm².", "collisions_per_site_and_s_at_10_Pa": [3700.0, 3400.0, 3100.0], "log10_chance_per_collision": {"rev-vdW-DF2": [0.0, 0.0, 0.0], "r²SCAN+rVV10": [0.0, 0.0, 0.0], "optB88-vdW": [0.0, 0.0, 0.0], "RPBE": [-7.6, -7.6, -7.6], "range": [7.6, 7.6, 7.6], "range_without_RPBE": [0.0, 0.0, 0.0]}}}, "in_rev-vdW-DF2": {"apart": {"cyclo[CH(SiI3)CHCHCHCH]*": "C to 1 Si (×2); C to 1 Ni (×2)", "I*": "I to 1 Si", "cyclo[CH(SiI2)CHCHCHCH]*": "I to 1 Si; Si to 1 Ni; C to 1 Si (×4)"}, "along_the_path": {"before": {"eV_against_the_top_on_the_structures_mesh": -0.24, "parting_Si2–I3_Å": 2.48, "bonded": "C to 1 Si (×3); C to 1 Ni"}, "top": {"eV_against_the_top_on_the_structures_mesh": 0.0, "parting_Si2–I3_Å": 3.07, "bonded": "I to 1 Si; C to 1 Si (×3); C to 1 Ni"}, "after": {"eV_against_the_top_on_the_structures_mesh": -0.2, "parting_Si2–I3_Å": 4.37, "bonded": "I to 1 Si; C to 1 Si (×3)"}}, "at_the_top": {"bonds_to_the_slab_Å": {"I3–Si(s)": [2.64], "C7–Si(s)": [1.92], "C9–Si(s)": [1.97], "C11–Si(s)": [1.92], "C13–Ni(s)": [2.19]}, "own_bonds_Å": {"I1–Si2": 2.48, "Si2–I3": 3.07, "Si2–I4": 2.49, "Si2–C5": 1.92, "C5–C7": 1.54, "C7–C9": 1.55, "C9–C11": 1.55, "C5–C13": 1.49, "C11–C13": 1.53}, "bader_charge_e": -2.09, "bader_charges_e": {"I1": -0.43, "Si2": 1.45, "I3": -0.34, "I4": -0.41, "C5": -0.59, "C7": -0.61, "C9": -0.57, "C11": -0.6, "C13": -0.15}, "work_function_eV": {"clean": 4.92, "with_it": 4.78}, "d_band_centre_of_the_bonded_atoms_when_clean_eV": -2.02, "largest_move_of_a_slab_atom_Å": 0.41, "wavenumbers_cm-1": "24i 12 19 37 40 43 59 81 97 167 212 239 268 297 373 386 478 559 630 669 696 729 801 842 875 898 967 980 1003 1029 1072 1137 1147 1176 1206 1218 1261 2821 2944 2958 2985 3044", "structure_Å": "I1 0.00 0.00 5.04; Si2 -2.11 0.69 3.93; I3 -3.11 -1.88 2.60; I4 -3.41 2.24 5.38; C5 -1.73 1.32 2.15; H6 -1.28 0.36 1.80; C7 -3.03 1.68 1.43; H8 -3.93 1.13 1.76; C9 -3.18 3.21 1.52; H10 -3.82 3.52 2.37; C11 -1.73 3.74 1.71; H12 -1.65 4.49 2.52; C13 -0.86 2.50 1.87; H14 0.10 2.61 2.39; Si(s) -2.63 -2.02 0.01; Si(s) -2.47 1.26 -0.36; Si(s) -4.10 3.71 -0.15; Si(s) -1.04 4.28 0.01; Ni(s) -0.29 2.02 -0.19"}}, "notes": ["cyclo[CH(SiI3)CHCHCHCH]* is taken as it lands from the gas, with no full bond from its Si to the slab. A form with one may be much lower, and may be the one in which it lands on another face."], "run_times": ["a search for a fragment's poses with the learned potential PET-MAD (104 atoms): 746 s on 16 vCPUs (AMD EPYC).", "a search for a step's saddles with the learned potential PET-MAD (104 atoms): 1,062 s on 16 vCPUs (Intel Xeon).", "rev-vdW-DF2 search for a saddle and its ends in our DFT code, with the learned potential PET-MAD choosing the steps (104 atoms): 985 s on 16 vCPUs (AMD EPYC).", "rev-vdW-DF2 relaxation of a slab in our DFT code (90 atoms): 40 s on 16 vCPUs (AMD EPYC).", "rev-vdW-DF2 single point on a slab in our DFT code, with a search for lower electronic states, 3 runs (90 to 104 atoms): 25 to 1,132 s each on 16 vCPUs (AMD EPYC, Intel Xeon).", "r²SCAN+rVV10 single point on a slab in our DFT code, with a search for lower electronic states, 2 runs (90 to 104 atoms): 171 to 288 s each on 16 vCPUs (AMD EPYC).", "optB88-vdW single point on a slab in our DFT code, with a search for lower electronic states, 2 runs (90 to 104 atoms): 38 to 66 s each on 16 vCPUs (AMD EPYC).", "RPBE single point on a slab in our DFT code, with a search for lower electronic states, 2 runs (90 to 104 atoms): 40 to 76 s each on 16 vCPUs (AMD EPYC).", "searches for saddles and their ends with a learned potential, and not DFT (104 atoms): 21 s on one shared H100.", "rev-vdW-DF2 force constants of an adsorbate by finite differences in our DFT code, 3 runs (104 atoms): 630 to 1,165 s each on 16 vCPUs (AMD EPYC, Intel Xeon)."]}